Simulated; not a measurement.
{"formula": "RuPt", "space_group": "R-3m", "property": "Mössbauer parameters", "of": {"nucleus": "99Ru"}, "method": {"name": "r²SCAN", "program": "dft", "known_error": "In our tests its isomer shifts missed 11 measured ones by 0.06 mm/s on average, of a range of 1.9."}, "notes": ["The parameters are for atoms at rest. Velocities are for the γ ray of 89.4 keV. The coupling is eQVzz, for the excited level's tabulated quadrupole moment Q of +231 mb (Stone, IAEA, INDC(NDS)-0833, 2021).", "The isomer shift is against Ru metal, from the density at the nucleus by a straight line that is fitted to the measured shifts of 11 sites. Four of those are complex ions, which we calculated in salts of our own choice. We haven't compared this nucleus's calculated couplings with measured ones.", "Spin–orbit coupling is left out, which can move the gradients at and beside Pt. In our tests it moved some heavy elements' by next to nothing, and Bi's in Bi₂Se₃ by over half."], "caution": "The crystal's structure or ground state is in some doubt; see the notes after the results.", "values": {"sites": {"Ru": {"isomer_shift_mm_per_s": -0.06, "quadrupole_coupling_mm_per_s": 0.1, "Vzz_1e21_V_per_m2": 1.27, "asymmetry": 0, "Vzz_axis": "along c"}}}, "structure": {"cell": {"a": 2.717, "c": 27.117}, "sites": [["Ru", "6c", 0, 0, 0.1292], ["Pt", "6c", 0, 0, 0.3778]], "relaxed_in": "r²SCAN", "starting_structure": "a calculated one from the Alexandria database"}, "ground_state": {"method": "r²SCAN", "program": "dft", "energy_above_hull_meV_per_atom": 26, "magnetic_order": "none"}, "notes_on_the_results": {"notes": ["By Löwdin's projections, Ru's d orbitals hold 7.16 electrons, and dxy + dx²−y² − (dxz + dyz)/2 − dz² is +0.08, with z along the axis of Vzz. These counts move charge from anions to cations, so they compare only between sites with like neighbours, and to about 0.03 electron. A positive imbalance makes Vzz more positive, but uneven p orbitals, which aren't counted, often outweigh it.", "The remaining notes are on the crystal's structure and ground state.", "The crystal lies 26 meV per atom above another structure of this formula, one from Alexandria in space group P4/nmm."]}, "run_times": {"this_property": ["r²SCAN single point with electric field gradients (4 atoms, 21,296 k-points): 18 s on 16 vCPUs (AMD EPYC).", "r²SCAN single point with electric field gradients (4 atoms, 6,912 k-points): 33 s on 4 vCPUs (Intel Xeon).", "r²SCAN single point (4 atoms, 3,456 k-points): 23 s on 4 vCPUs (Intel Xeon).", "Together these used 8.5 vCPU-minutes."]}}